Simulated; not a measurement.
{"formula": "Hf4RhCu", "space_group": "P4/mmm", "property": "optical response and colour of a metal", "method": {"name": "r²SCAN", "program": "dft", "known_error": "In our tests on 21 metals, its reflectance near 633 nm missed the measured one by 4 percentage points in the median, but by 19 to 28 in copper, TiN and AuAl₂, and in an earlier test by 38 in VN."}, "notes": ["The spectrum is that of independent particles, without local fields or spin–orbit coupling. The free electrons' damping isn't calculated, but taken as 0.1 eV. The transitions between bands are smeared by 0.1 eV, and their lifetimes, which would smooth peaks and dips, are left out.", "A reflectance is a flat surface's at normal incidence, and the colour is that of its mirror reflection in daylight. They and ε are means over polarisations. The film is free-standing and has that mean ε, and the sunlight is AM1.5G. The sphere is far smaller than the wavelength, and a value for a range is a mean over photon energy. The dip is the lowest clear local minimum from 390 to 750 nm, and its place is only rough.", "The lowest plasmon is taken as the first energy at which ε₁ rises through zero with an ε₂ under 2, or under 5 if that zero is sharp. The strongest peak of energy loss can lie far higher. Over 8 eV ε₁ often grazes zero, so the plasmon can be many eV wide, and another zero could have counted. Its energy hasn't been tested against measurement."], "values": {"unscreened_plasma_energy_of_free_electrons_eV": 3.83, "least_unscreened_plasma_energy_over_polarisations_eV": 2.78, "polarisation_of_plasmon_and_onset": "across c", "lowest_plasmon_eV": 16.37, "interband_onset_eV": null, "reflectance_percent": {"450 nm": 52, "550 nm": 53, "633 nm": 52, "650 nm": 51}, "permittivity_at_633_nm": {"ε1": 3.6, "ε2": 21}, "dip_in_reflectance": {"wavelength_nm": 690, "reflectance_percent": 49}, "interband_ε2": {"0.5 eV": 62, "0.75 eV": 55, "1 eV": 36, "1.25 eV": 32, "1.5 eV": 25, "2 eV": 21, "3 eV": 16, "5 eV": 10}, "colour_CIELAB": {"L*": 78, "a*": 1, "b*": 1, "C*": 1}, "sunlight_absorbed_by_an_opaque_piece_percent": 42, "daylight_through_a_10_nm_film_percent": 23, "width_of_hyperbolic_range_eV": 0.0, "absorption_of_a_small_sphere_in_water_um2_per_um3": {"400 to 700 nm": 14, "700 to 1350 nm": 5.6}, "mean_interband_ε2_from_800_to_2500_nm": 41}, "structure": {"cell": {"a": 3.213, "c": 10.837}, "sites": [["Hf", "2g", 0, 0, 0.3421], ["Hf", "2h", 0.5, 0.5, 0.1531], ["Rh", "1a", 0, 0, 0], ["Cu", "1d", 0.5, 0.5, 0.5]], "relaxed_in": "r²SCAN", "starting_structure": "a calculated one from the Alexandria database"}, "ground_state": {"method": "r²SCAN", "program": "dft", "energy_above_hull_meV_per_atom": 4, "magnetic_order": "none"}, "notes_on_the_results": {"notes": ["The free electrons' plasma energy is 3.83 eV (4.3 across c and 2.8 along c). The plasmon is given for light polarised across c, where the crystal conducts best. That polarisation's ε₁ first rises through zero at 1.70 eV, but with an ε₂ of 15 that is too damped to count as a plasmon. The lowest zero that is sharp, or has little loss, is the plasmon at 16.37 eV.", "Up to 8 eV, the mean ε₂ of the transitions between bands has a local peak of 12 at 4.6 eV. For light polarised across c, the ε₂ of the transitions between bands is already over 1 at 0.3 eV, the lowest energy that is looked at, so no onset is given. A clear window, in which it stays under 1 just above the plasmon, is looked for only where the plasmon lies under 5 eV.", "At 633 nm, by axis, ε is 7.0 + 19i across c and −3.3 + 26i along c. Depending on the polarisation, it reflects 48% across c and 60% along c, a contrast of 12 points.", "Between 0.5 and 5 eV, a small sphere of it in water absorbs with its most prominent peak at 3.80 eV, where its cross-section for each volume is 40 μm² per μm³ and ε is −0.17 + 7.2i for the polarisation that absorbs most. By 5 eV that cross-section has risen further, to 52. The sphere's plasmon needs ε₁ near −3.5 and a small ε₂.", "From 1.89 eV to 2.53 eV, ε₁ is negative for one polarisation and positive for another, and that is the widest of several such stretches. But to count as hyperbolic it has to be larger in size than ε₂ in both, and no such range is 0.05 eV wide. Within that stretch it comes nearest at 2.04 eV, where ε is 5.8 + 21i across c and −5.3 + 22i along c."]}, "run_times": {"this_property": ["r²SCAN single point with independent-particle optics (6 atoms, 512 k-points, 128-point k-mesh for the optics, 131 bands, k·p interpolation between the k-points): 55 s on 4 vCPUs (AMD EPYC)."]}}